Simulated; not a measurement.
{"formula": "CdAu2F12", "space_group": "C2/c", "property": "orbital make-up of the electronic states", "method": {"name": "r²SCAN, with Löwdin's projections of the states", "program": "our DFT code", "known_error": "In our tests on 61 crystals, our DFT code and VASP agreed within 0.05 eV on a centre and 1 point on a share nine times in ten, but another choice of orbitals often changes a share by 10 to 60% of itself, and typically moves a centre by 0.1 eV, or by 0.3 for an early metal's d and 0.7 for a metal's p."}, "notes": ["Our DFT code projects the states on free atoms' orbitals, made orthogonal by Löwdin's method, and our own script averages over energy, so counts and shares are approximate.", "A shell's centre is the mean energy of the middle 80% of its filled states, over all its element's atoms, and its marks are the means around their 10% and 90% points. Its count includes its share of the bonds, so a formally empty shell has one too.", "What a shell has below the lowest energy that is counted, as in the 2s bands of N, O and F, is left out, so its count can be short.", "In our tests against measurement (in arXiv:1505.05245 and arXiv:2007.11150), r²SCAN put the d states of Zn and Cd 1.6 to 3.2 eV too high.", "Energies are from the valence-band top, and states are counted down to −12 eV, or −17 for Cd 4d. A shell may have gaps between its marks, so its centre is a mean and needn't be a level. Weight in a distant band can pull a mark far out, and the centre too.", "The shares of the highest filled and the lowest empty state are means over any states that are degenerate with them. Those within 0.3 eV can differ, since a flatter band nearby can outweigh that state.", "The rest of the states lies in shells that aren't named, such as most elements' outer s, or in no orbital, as between the atoms. Most metals' empty p shells aren't projected on, so their neighbours' counts and shares take in part of that weight.", "These states are calculated without spin–orbit coupling, which would split Au 5d.", "The remaining notes are on the crystal's structure and ground state.", "In our tests on compounds of Rh, Ir, Pd, Pt or Au with oxygen or a halogen, the gap in r²SCAN was typically 30 to 50% narrower than HSE06's, which may itself be too wide."], "caution": "The crystal's structure or ground state is in some doubt; see the notes after the results.", "values": {"filled_shells": {"Cd 4d": {"electrons_per_atom": 9.9, "centre_eV": -5.28, "lower_mark_eV": -6.4, "upper_mark_eV": -3.2}, "Au 5d": {"electrons_per_atom": 7.9, "centre_eV": -5.0, "lower_mark_eV": -6.8, "upper_mark_eV": -0.3}, "F 2p": {"electrons_per_atom": 5.5, "centre_eV": -2.17, "lower_mark_eV": -5.6, "upper_mark_eV": -0.4}}, "shares_within_0.3_eV_of_the_valence_band_top_percent": {"F 2p": 75, "Au 5d": 23, "Cd 4d": 1, "the rest": 1}, "shares_within_0.3_eV_of_the_conduction_band_bottom_percent": {"F 2p": 54, "Au 5d": 41, "the rest": 5}, "shares_of_the_highest_filled_state_percent": {"F 2p": 76, "Au 5d": 23, "the rest": 1}, "shares_of_the_lowest_empty_state_percent": {"F 2p": 52, "Au 5d": 41, "the rest": 7}}, "structure": {"cell": {"a": 11.291, "b": 8.792, "c": 10.025, "beta": 118.31}, "sites": [["Cd", "4e", 0, 0.1835, 0.25], ["Au", "8f", 0.2509, 0.4988, 0.8679], ["F", "8f", 0.1359, 0.3497, 0.2232], ["F", "8f", 0.1335, 0.0088, 0.2265], ["F", "8f", 0.1354, 0.146, 0.9907], ["F", "8f", 0.1376, 0.4873, 0.4578], ["F", "8f", 0.1372, 0.1601, 0.4984], ["F", "8f", 0.1417, 0.3449, 0.7372]], "relaxed_in": "r²SCAN", "starting_structure": "a measured one from the Crystallography Open Database"}, "ground_state": {"method": "r²SCAN", "program": "our DFT code", "energy_above_hull_meV_per_atom": 0, "magnetic_order": "none"}, "notes_on_the_results": {"notes": ["The remaining notes are on the crystal's structure and ground state.", "Started from a learned potential's guess instead, DFT relaxes the crystal into another form, with space group C2/c and 14.19 Å³ per atom, which is 4 meV per atom lower."]}, "run_times": {"this_property": ["Our DFT code, r²SCAN single point with density of states (30 atoms, 4×4×4 k-mesh, 9×9×9 k-mesh for the density of states): 94 s on 16 vCPUs (AMD EPYC)."]}}